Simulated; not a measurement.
{"series": "Capture at the (-1/-2) level of Hf_In in crystalline InGaZnO₄, with Ga and Zn ordered in rows, alone and with a neighbouring defect", "what_changes": "the neighbour", "about": "These values are gathered from the members' own records, and the series may have further members that aren't given here. A pair of members is compared in the methods that have both. The methods disagree on it if two put it in opposite orders, each by more than any stated margin, and it's otherwise too close to tell if one is within that margin. Signs are counted likewise. A percentage is null where the mean size is within the margin. Agreement between methods doesn't show that they're right.", "quantities": [{"quantity": "the level above the valence band, in eV", "methods_and_checks": ["DFT, in supercells of 120 to 224 sites, with the screened hybrid HSE06, r²SCAN with 1/ε∞ of exact exchange (DD-r²SCAN), the middle-range hybrid HISS and plain r²SCAN. Each has its own band edges and its own curves, along the line between the two charges' minima. A small v is a vacancy. HSE06's levels passed their lab check, missing 55 measured ones, mostly in Si, Ge and GaN, by 0.13 eV on average (10% of the gap), while HISS's and r²SCAN's failed it. HSE06's differences within a host missed by 0.14 eV, nearly their own mean size, its only three in oxides were about 0.4 eV too shallow, and no gate oxide or silicon nitride was checked."], "members": [{"member": "Hf_In–v_Ga", "note": "It lies on site 2 of In's 2 kinds (6 O at a mean 2.19 Å in the crystal). Its own record has further notes.", "HSE06": 1.41, "DD-r²SCAN": 2.1, "HISS": 2.01, "r²SCAN": 0.68}, {"member": "Hf_In–v_In", "note": "It lies on site 1 of In's 2 kinds (6 O at a mean 2.19 Å in the crystal) and site 2 of In's 2 kinds (6 O at a mean 2.19 Å in the crystal).", "HSE06": 1.25, "DD-r²SCAN": 1.93, "HISS": 1.84, "r²SCAN": 0.44}], "agreement": {"margin": 0.03, "all methods": {"on_each_member's_sign": {"agree": 2, "disagree": 0}, "on_each_pair's_order": {"agree": 1, "disagree": 0}}, "DD-r²SCAN against HSE06": {"on_each_member's_sign": {"agree": 2, "disagree": 0}, "on_each_pair's_order": {"agree": 1, "disagree": 0}, "mean_difference": 0.685, "mean_absolute_difference_as_percent_of_the_mean_size": 51.5, "mean_absolute_difference_in_changes_between_members_as_percent_of_their_mean_size": 6.3}, "HISS against HSE06": {"on_each_member's_sign": {"agree": 2, "disagree": 0}, "on_each_pair's_order": {"agree": 1, "disagree": 0}, "mean_difference": 0.595, "mean_absolute_difference_as_percent_of_the_mean_size": 44.7, "mean_absolute_difference_in_changes_between_members_as_percent_of_their_mean_size": 6.2}, "r²SCAN against HSE06": {"on_each_member's_sign": {"agree": 2, "disagree": 0}, "on_each_pair's_order": {"agree": 1, "disagree": 0}, "mean_difference": -0.77, "mean_absolute_difference_as_percent_of_the_mean_size": 57.9, "mean_absolute_difference_in_changes_between_members_as_percent_of_their_mean_size": 50.0}}}, {"quantity": "the mean of the two charges' relaxation energies, in eV", "methods_and_checks": ["DFT, in supercells of 120 to 224 sites, with the screened hybrid HSE06, r²SCAN with 1/ε∞ of exact exchange (DD-r²SCAN), the middle-range hybrid HISS and plain r²SCAN. Each has its own band edges and its own curves, along the line between the two charges' minima. A small v is a vacancy. These missed their lab check: 20 in HSE06, mostly in GaN, were too large by 0.17 eV on average (53% of their mean), as an offset and not a factor, though changes within a host were good to 28%."], "members": [{"member": "Hf_In–v_Ga", "note": "It lies on site 2 of In's 2 kinds (6 O at a mean 2.19 Å in the crystal). Its own record has further notes.", "HSE06": 1.09, "DD-r²SCAN": 1.29, "HISS": 1.39, "r²SCAN": 0.45}, {"member": "Hf_In–v_In", "note": "It lies on site 1 of In's 2 kinds (6 O at a mean 2.19 Å in the crystal) and site 2 of In's 2 kinds (6 O at a mean 2.19 Å in the crystal). HSE06's and r²SCAN's rest on an extended curve.", "HSE06": 1.12, "DD-r²SCAN": 1.24, "HISS": 1.32, "r²SCAN": 0.5}], "agreement": {"margin": 0.03, "all methods": {"on_each_member's_sign": {"agree": 2, "disagree": 0}, "on_each_pair's_order": {"agree": 0, "disagree": 1}}, "DD-r²SCAN against HSE06": {"on_each_member's_sign": {"agree": 2, "disagree": 0}, "on_each_pair's_order": {"agree": 0, "disagree": 0, "too_close_to_tell": 1}, "mean_difference": 0.16, "mean_absolute_difference_as_percent_of_the_mean_size": 14.5, "mean_absolute_difference_in_changes_between_members_as_percent_of_their_mean_size": 266.7}, "HISS against HSE06": {"on_each_member's_sign": {"agree": 2, "disagree": 0}, "on_each_pair's_order": {"agree": 0, "disagree": 0, "too_close_to_tell": 1}, "mean_difference": 0.25, "mean_absolute_difference_as_percent_of_the_mean_size": 22.6, "mean_absolute_difference_in_changes_between_members_as_percent_of_their_mean_size": 333.3}, "r²SCAN against HSE06": {"on_each_member's_sign": {"agree": 2, "disagree": 0}, "on_each_pair's_order": {"agree": 0, "disagree": 0, "too_close_to_tell": 1}, "mean_difference": -0.63, "mean_absolute_difference_as_percent_of_the_mean_size": 57.0, "mean_absolute_difference_in_changes_between_members_as_percent_of_their_mean_size": 66.7}}}, {"quantity": "the classical barrier to capturing an electron, in eV, where the level is in the gap and the curves give one under 2.5", "methods_and_checks": ["DFT, in supercells of 120 to 224 sites, with the screened hybrid HSE06, r²SCAN with 1/ε∞ of exact exchange (DD-r²SCAN), the middle-range hybrid HISS and plain r²SCAN. Each has its own band edges and its own curves, along the line between the two charges' minima. A small v is a vacancy. These missed their lab check: half of 16 in HSE06 were 0.12 to 2.3 eV where the measured activation energy is under 0.09, so a high one doesn't show that the real capture is slow."], "members": [{"member": "Hf_In–v_Ga", "note": "It lies on site 2 of In's 2 kinds (6 O at a mean 2.19 Å in the crystal). Its own record has further notes.", "HSE06": 0.02, "DD-r²SCAN": 0.06, "HISS": 0.05}, {"member": "Hf_In–v_In", "note": "It lies on site 1 of In's 2 kinds (6 O at a mean 2.19 Å in the crystal) and site 2 of In's 2 kinds (6 O at a mean 2.19 Å in the crystal).", "HSE06": 0.06}]}, {"quantity": "the classical barrier to capturing a hole, in eV, where the level is in the gap and the curves give one under 2.5", "methods_and_checks": ["DFT, in supercells of 120 to 224 sites, with the screened hybrid HSE06, r²SCAN with 1/ε∞ of exact exchange (DD-r²SCAN), the middle-range hybrid HISS and plain r²SCAN. Each has its own band edges and its own curves, along the line between the two charges' minima. A small v is a vacancy. These missed their lab check: half of 16 in HSE06 were 0.12 to 2.3 eV where the measured activation energy is under 0.09, so a high one doesn't show that the real capture is slow."], "members": [{"member": "Hf_In–v_Ga", "note": "It lies on site 2 of In's 2 kinds (6 O at a mean 2.19 Å in the crystal). Its own record has further notes. HSE06's, DD-r²SCAN's, HISS's and r²SCAN's rest on an extended curve.", "HSE06": 0.05, "r²SCAN": 0.05}, {"member": "Hf_In–v_In", "note": "It lies on site 1 of In's 2 kinds (6 O at a mean 2.19 Å in the crystal) and site 2 of In's 2 kinds (6 O at a mean 2.19 Å in the crystal). HSE06's, DD-r²SCAN's, HISS's and r²SCAN's rest on an extended curve.", "HSE06": 0.01, "HISS": 0.07, "r²SCAN": 0.0}]}]}